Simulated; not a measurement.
{"formula": "LiSrMgAu2", "space_group": "I-4m2", "property": "Bader charges", "method": {"name": "r²SCAN, with Bader's analysis of the density", "program": "our DFT code", "known_error": "In our tests on over 100 crystals, our DFT code's and VASP's mean charges of an element differed by 0.01 e in the median, and by about 0.3 e at most, in perchlorates, where our DFT code's match a calculation with all the electrons."}, "notes": ["A Bader charge is not an oxidation state: in a salt it's usually smaller, and in an alloy it also counts how the atoms share the space.", "Our own script averages the atoms' charges, and gives any maximum of the density on a bond between two like atoms of a non-metal or metalloid to those atoms.", "Electrons between the atoms, as in an electride, count as an atom's unless the density has a maximum there.", "The values leave out spin–orbit coupling."], "structure": {"cell": {"a": 4.227, "c": 12.683}, "sites": [["Li", "2a", 0, 0, 0], ["Sr", "2c", 0, 0.5, 0.25], ["Mg", "2b", 0, 0, 0.5], ["Au", "4f", 0, 0.5, 0.6379]], "relaxed_in": "r²SCAN", "starting_structure": "a calculated one from the Open Quantum Materials Database"}, "values": {"mean_charges_e": {"Li": 0.86, "Sr": 1.41, "Mg": 1.42, "Au": -1.84}, "mean_basin_volumes_Å3": {"Li": 3.7, "Sr": 19.7, "Mg": 8.4, "Au": 40.7}}, "ground_state": {"method": "r²SCAN", "program": "our DFT code", "energy_above_hull_meV_per_atom": 0, "magnetic_order": "none"}, "run_times": {"this_property": ["Our DFT code, r²SCAN single point with Bader charges (5 atoms, 800 k-points): 21 s on 4 vCPUs (Intel Xeon)."]}}